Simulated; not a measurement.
{"formula": "C8H14ClN3O4S", "space_group": "P2_1", "property": "electric field gradients and quadrupole couplings", "method": {"name": "r²SCAN+rVV10", "program": "dft", "known_error": "In our tests on 74 crystals, 83 quadrupole couplings of various elements lay typically 10% from the measured ones, and within 25% four times in five, though small ones can be far off."}, "notes": ["The gradients are for atoms at rest. Vzz is the tensor's principal value of largest size. A coupling is the size of eQVzz/h, for the isotope's tabulated quadrupole moment Q (Stone, IAEA, INDC(NDS)-0833, 2021). A site's number counts its element's sites in the structure's order.", "Our tests had no ²H, and no ¹⁴N in a molecule. Where water or a CH₃, NH₃ or NH₄ group turns, a measured coupling is an average, and can be far smaller.", "The remaining notes are on the crystal's structure and ground state.", "In a crystal of molecules, the gap in r²SCAN+rVV10 was typically 35 to 45% narrower than by G₀W₀ in our tests."], "caution": "Some of these results are doubtful; see the notes after them.", "values": {"sites": {"C1": {"Vzz_1e21_V_per_m2": 3.4, "asymmetry": 0.35}, "C2": {"Vzz_1e21_V_per_m2": -3.13, "asymmetry": 0.97}, "C3": {"Vzz_1e21_V_per_m2": 4.29, "asymmetry": 0.73}, "C4": {"Vzz_1e21_V_per_m2": 2.1, "asymmetry": 0.76}, "C5": {"Vzz_1e21_V_per_m2": -1.23, "asymmetry": 0.68}, "C6": {"Vzz_1e21_V_per_m2": -3.77, "asymmetry": 0.79}, "C7": {"Vzz_1e21_V_per_m2": -4.23, "asymmetry": 0.72}, "C8": {"Vzz_1e21_V_per_m2": 2.6, "asymmetry": 0.61}, "H1": {"Vzz_1e21_V_per_m2": 2.63, "asymmetry": 0.07, "isotope": "2H", "quadrupole_coupling_size_MHz": 0.182, "highest_NQR_line_MHz": 0.139}, "H2": {"Vzz_1e21_V_per_m2": 2.5, "asymmetry": 0.21, "isotope": "2H", "quadrupole_coupling_size_MHz": 0.173, "highest_NQR_line_MHz": 0.139}, "H3": {"Vzz_1e21_V_per_m2": 2.58, "asymmetry": 0.07, "isotope": "2H", "quadrupole_coupling_size_MHz": 0.179, "highest_NQR_line_MHz": 0.137}, "H4": {"Vzz_1e21_V_per_m2": 3.64, "asymmetry": 0.17, "isotope": "2H", "quadrupole_coupling_size_MHz": 0.251, "highest_NQR_line_MHz": 0.199}, "H5": {"Vzz_1e21_V_per_m2": 2.8, "asymmetry": 0.19, "isotope": "2H", "quadrupole_coupling_size_MHz": 0.193, "highest_NQR_line_MHz": 0.154}, "H6": {"Vzz_1e21_V_per_m2": 2.62, "asymmetry": 0.07, "isotope": "2H", "quadrupole_coupling_size_MHz": 0.181, "highest_NQR_line_MHz": 0.139}, "H7": {"Vzz_1e21_V_per_m2": 3.59, "asymmetry": 0.12, "isotope": "2H", "quadrupole_coupling_size_MHz": 0.248, "highest_NQR_line_MHz": 0.194}, "H8": {"Vzz_1e21_V_per_m2": 3.66, "asymmetry": 0.12, "isotope": "2H", "quadrupole_coupling_size_MHz": 0.253, "highest_NQR_line_MHz": 0.197}, "H9": {"Vzz_1e21_V_per_m2": 3.18, "asymmetry": 0.17, "isotope": "2H", "quadrupole_coupling_size_MHz": 0.22, "highest_NQR_line_MHz": 0.174}, "H10": {"Vzz_1e21_V_per_m2": 2.77, "asymmetry": 0.01, "isotope": "2H", "quadrupole_coupling_size_MHz": 0.191, "highest_NQR_line_MHz": 0.144}, "H11": {"Vzz_1e21_V_per_m2": 2.81, "asymmetry": 0.12, "isotope": "2H", "quadrupole_coupling_size_MHz": 0.194, "highest_NQR_line_MHz": 0.151}, "H12": {"Vzz_1e21_V_per_m2": 2.6, "asymmetry": 0.05, "isotope": "2H", "quadrupole_coupling_size_MHz": 0.18, "highest_NQR_line_MHz": 0.137}, "H13": {"Vzz_1e21_V_per_m2": 2.57, "asymmetry": 0.08, "isotope": "2H", "quadrupole_coupling_size_MHz": 0.177, "highest_NQR_line_MHz": 0.137}, "H14": {"Vzz_1e21_V_per_m2": 2.66, "asymmetry": 0.02, "isotope": "2H", "quadrupole_coupling_size_MHz": 0.184, "highest_NQR_line_MHz": 0.139}, "O1": {"Vzz_1e21_V_per_m2": -13.4, "asymmetry": 0.85, "isotope": "17O", "quadrupole_coupling_size_MHz": 8.28, "highest_NQR_line_MHz": 2.24}, "O2": {"Vzz_1e21_V_per_m2": -13.7, "asymmetry": 0.57, "isotope": "17O", "quadrupole_coupling_size_MHz": 8.48, "highest_NQR_line_MHz": 2.41}, "O3": {"Vzz_1e21_V_per_m2": -16.2, "asymmetry": 1.0, "isotope": "17O", "quadrupole_coupling_size_MHz": 10.1, "highest_NQR_line_MHz": 2.66}, "O4": {"Vzz_1e21_V_per_m2": 18.6, "asymmetry": 0.93, "isotope": "17O", "quadrupole_coupling_size_MHz": 11.5, "highest_NQR_line_MHz": 3.08}, "N1": {"Vzz_1e21_V_per_m2": -6.48, "asymmetry": 0.44, "isotope": "14N", "quadrupole_coupling_size_MHz": 3.2, "highest_NQR_line_MHz": 2.76}, "N2": {"Vzz_1e21_V_per_m2": -5.34, "asymmetry": 0.66, "isotope": "14N", "quadrupole_coupling_size_MHz": 2.64, "highest_NQR_line_MHz": 2.42}, "N3": {"Vzz_1e21_V_per_m2": -6.49, "asymmetry": 0.06, "isotope": "14N", "quadrupole_coupling_size_MHz": 3.21, "highest_NQR_line_MHz": 2.46}, "S": {"Vzz_1e21_V_per_m2": -26.8, "asymmetry": 0.56, "isotope": "33S", "quadrupole_coupling_size_MHz": 44.9, "highest_NQR_line_MHz": 23.6}, "Cl": {"Vzz_1e21_V_per_m2": 3.08, "asymmetry": 0.39, "Vzz_axis": "at 52° to the line to its nearest atom, an H", "isotope": "35Cl", "quadrupole_coupling_size_MHz": 6.09, "highest_NQR_line_MHz": 3.12}}}, "structure": {"cell": {"a": 5.172, "b": 16.975, "c": 6.721, "beta": 98.8}, "sites": [["C", "2a", 0.0294, 0, 0.316], ["C", "2a", 0.087, 0.745, 0.4666], ["C", "2a", 0.1571, 0.9933, 0.5327], ["C", "2a", 0.1991, 0.6653, 0.1932], ["C", "2a", 0.3001, 0.7125, 0.597], ["C", "2a", 0.418, 0.0792, 0.7619], ["C", "2a", 0.451, 0.6581, 0.5213], ["C", "2a", 0.4555, 0.499, 0.1923], ["H", "2a", -0.0079, 0.94, 0.2574], ["H", "2a", 0.045, 0.3207, 0.3345], ["H", "2a", 0.0323, 0.9585, 0.6165], ["H", "2a", 0.07, 0.0795, 0.1165], ["H", "2a", 0.1092, 0.2422, 0.8231], ["H", "2a", 0.1615, 0.5282, 0.6859], ["H", "2a", 0.1363, 0.3566, 0.0383], ["H", "2a", 0.1684, 0.8555, 0.9681], ["H", "2a", 0.2279, 0.3165, 0.5814], ["H", "2a", 0.2458, 0.5025, 0.1417], ["H", "2a", 0.3396, 0.73, 0.7533], ["H", "2a", 0.3759, 0.1073, 0.8996], ["H", "2a", 0.3857, 0.1292, 0.3871], ["H", "2a", 0.451, 0.9695, 0.9223], ["O", "2a", 0.0041, 0.872, 0.8872], ["O", "2a", 0.1525, 0.645, 0.0162], ["O", "2a", 0.1856, 0.0426, 0.1978], ["O", "2a", 0.1876, 0.0703, 0.6262], ["N", "2a", 0.048, 0.7195, 0.2725], ["N", "2a", 0.0755, 0.2973, 0.4784], ["N", "2a", 0.4051, 0.6352, 0.3253], ["S", "2a", 0.4799, 0.9484, 0.5687], ["Cl", "2a", 0.4532, 0.3136, 0.8983]], "relaxed_in": "r²SCAN+rVV10", "starting_structure": "a measured one from the Crystallography Open Database"}, "ground_state": {"method": "r²SCAN+rVV10", "program": "dft", "energy_above_hull_meV_per_atom": 186, "magnetic_order": "none"}, "notes_on_the_results": {"notes": ["By Löwdin's projections, Cl's p orbital along the axis of Vzz holds 1.84 electrons, and the two across it 1.92 each on average. These counts move charge from anions to cations, so they compare only between sites with like neighbours, and to about 0.03 electron. In our tests an imbalance of under 0.2 electron followed the gradient poorly.", "Where the asymmetry is near 1, Vzz's sign and axis say little."]}, "run_times": {"this_property": ["r²SCAN+rVV10 single point with electric field gradients (62 atoms, 72 k-points): 73 s on 16 vCPUs (Intel Xeon).", "r²SCAN+rVV10 single point (62 atoms, 72 k-points): 64 s on 16 vCPUs (Intel Xeon).", "Together these used 37 vCPU-minutes."]}}